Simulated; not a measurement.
{"formula": "LiBaIrF6", "space_group": "P312", "property": "electric field gradients and quadrupole couplings", "method": {"name": "r²SCAN", "program": "dft", "known_error": "These runs use's own PAW data, which differ from the ground state's."}, "notes": ["The gradients are for atoms at rest. Vzz is the tensor's principal value of largest size. A coupling is the size of eQVzz/h, for the isotope's tabulated quadrupole moment Q (Stone, IAEA, INDC(NDS)-0833, 2021).", "Spin–orbit coupling is left out, which can move the gradients at and beside Ir. In our tests it moved some heavy elements' by next to nothing, and Bi's in Bi₂Se₃ by over half.", "The remaining notes are on the crystal's structure and ground state.", "In our tests on compounds of Rh, Ir, Pd, Pt or Au with oxygen or a halogen, the gap in r²SCAN was typically 30 to 50% narrower than HSE06's, which may itself be too wide.", "With spin–orbit coupling a gap in r²SCAN is usually too narrow, so it needn't be nearer the real one than the gap without."], "values": {"sites": {"Li": {"Vzz_1e21_V_per_m2": 0.008, "asymmetry": 0.0, "isotope": "7Li", "quadrupole_coupling_size_MHz": 0.0077, "highest_NQR_line_MHz": 0.0039}, "Ba": {"Vzz_1e21_V_per_m2": -13.0, "asymmetry": 0.0, "isotope": "137Ba", "quadrupole_coupling_size_MHz": 74.2, "highest_NQR_line_MHz": 37.1}, "Ir": {"Vzz_1e21_V_per_m2": -0.32, "asymmetry": 0.0, "Vzz_axis": "along c", "isotope": "191Ir", "quadrupole_coupling_size_MHz": 6.29, "highest_NQR_line_MHz": 3.15}, "F": {"Vzz_1e21_V_per_m2": 14.1, "asymmetry": 0.16}}}, "structure": {"cell": {"a": 5.339, "c": 5.643}, "sites": [["Li", "1a", 0, 0, 0], ["Ba", "1d", "1/3", "2/3", 0.5], ["Ir", "1e", "2/3", "1/3", 0], ["F", "6l", 0.3389, 0.0334, 0.8027]], "relaxed_in": "r²SCAN", "starting_structure": "a calculated one from the Alexandria database"}, "ground_state": {"method": "r²SCAN", "program": "dft", "energy_above_hull_meV_per_atom": 72, "magnetic_order": "none"}, "notes_on_the_results": {"notes": ["By Löwdin's projections in the DFT code, Ir's d orbitals hold 7.16 electrons, and dxy + dx²−y² − (dxz + dyz)/2 − dz² is −0.07, with z along the axis of Vzz. These counts move charge from anions to cations, so they compare only between sites with like neighbours, and to about 0.03 electron. A positive imbalance makes Vzz more positive, but uneven p orbitals, which aren't counted, often outweigh it.", "The gradient at Ir is less sure than the known error says."]}, "run_times": {"this_property": ["r²SCAN single point with electric field gradients (9 atoms, 7×7×7 k-mesh): 25 s on 4 vCPUs (Intel Xeon).", "r²SCAN single point (9 atoms, 7×7×7 k-mesh): 7 s on 4 vCPUs (AMD EPYC).", "Together these used 2.1 vCPU-minutes."]}}